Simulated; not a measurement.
{"formula": "SrNi5P2", "space_group": "Immm", "property": "relaxed structure and formation energy", "method": {"name": "r²SCAN", "program": "dft", "known_error": "On magnetic metals in our tests, it missed measured formation enthalpies by 0.08 eV per atom and volumes by 2% on average. Its competing phases and elements may have used one too. Put on one zero, their energies agreed within 0.13 meV per atom in nine of ten, but about one magnetic run in fifty ended in another state."}, "notes": ["A learned potential took the relaxation's first steps, and DFT finished it. No distortion of lower symmetry was looked for, except any that an order of spins or orbitals brings, so the crystal may be unstable against one.", "The hull is built from a list of measured and predicted phases of these elements, in the same method. Most of those were relaxed by a learned potential and then loosely by DFT, which in a few left the potential's cell as it was.", "In our tests the cohesive energies of 22 transition metals missed by 0.4 eV per atom on average, and a compound carries its elements' errors in proportion.", "The states at the Fermi level are averaged over about 0.1 eV.", "A label such as Ni1 counts that element's sites, in the structure's order.", "The formation energy is relative to fcc Sr (ferromagnetic in r²SCAN, unlike the real metal; the moments lower that metal by about 8 meV per Sr atom), ferromagnetic fcc Ni and black P (measured enthalpies usually start from red P or else from white P, which lies higher).", "Our list of phases has no other structure of this formula, so none was compared."], "caution": "Some of these results are doubtful; see the notes after them.", "structure": {"cell": {"a": 3.676, "b": 6.453, "c": 9.158}, "sites": [["Sr", "2a", 0, 0, 0], ["Ni", "2d", 0.5, 0, 0.5], ["Ni", "8l", 0, 0.1861, 0.3363], ["P", "4j", 0.5, 0, 0.2634]], "relaxed_in": "r²SCAN", "before_relaxation": {"source": "a calculated one from the Alexandria database", "space_group": "Immm", "cell": {"a": 3.7, "b": 6.524, "c": 9.208}, "sites": [["Sr", "2a", 0, 0, 0], ["Ni", "2d", 0.5, 0, 0.5], ["Ni", "8l", 0, 0.1867, 0.3377], ["P", "4j", 0.5, 0, 0.2625]]}}, "values": {"formation_energy_eV_per_atom": -0.574, "energy_above_hull_meV_per_atom": 44, "cohesive_energy_eV_per_atom": 4.55, "band_gap_eV": 0.0, "states_at_fermi_level_per_eV_per_atom": 0.67, "unenhanced_sommerfeld_coefficient_mJ_per_K2_per_mol_of_atoms": 1.57, "density_g_per_cm3": 6.77, "volume_Å3_per_atom": 13.58, "magnetic_order": "ferromagnetic", "kind_of_order_is_decided_in_this_method": false, "net_moment_μB_per_formula_unit": 0.42, "dimensions_of_bonding": 3, "is_polar": false, "nearest_neighbours_Å": {"Ni–P": 2.17, "Sr–P": 3.03}, "neighbours": {"Sr": "4 P at 3.03 Å [SrP₄ square, angles 75 to 105°; 4 more P at 3.89 Å]", "Ni1": "2 P at 2.17 Å (180° apart) and 8 Ni at 2.66 Å", "Ni2": "3 P (1 at 2.22 and 2 at 2.29 Å) and 5 Ni (1 at 2.40, 2 at 2.56 and 2 at 2.66 Å)", "P": "7 Ni (1 at 2.17, 2 at 2.22 and 4 at 2.29 Å) and 2 Sr at 3.03 Å"}, "shortest_distances_of_other_pairs_Å": {"Sr–Ni": 3.12, "Sr–Sr": 3.68}, "lowest_mixture_of_other_formulas": [{"formula": "SrNi5P3", "space_group": "Cmcm", "share_of_atoms": 0.562, "formation_energy_eV_per_atom": -0.764, "structure_is_from": "the Materials Project"}, {"formula": "Ni", "share_of_atoms": 0.25}, {"formula": "SrNiP", "space_group": "Cmce", "share_of_atoms": 0.188, "formation_energy_eV_per_atom": -1.005, "structure_is_by_analogy": true}], "energy_above_that_mixture_meV_per_atom": 44}, "notes_on_the_results": {"notes": ["Through its 4 P, Sr shares edges with 2 Sr and 4 Ni, and corners with 20 Ni. Through its 2 P, Ni1 shares corners with 4 Sr and 12 Ni (Ni–P–Ni 73 to 114°). Through its 3 P, Ni2 shares edges with 1 Sr and 3 Ni, and corners with 4 Sr and 12 Ni (Ni–P–Ni 73 to 146°).", "The relaxed crystal is itself among the listed phases, one from Alexandria.", "The magnetic order is undecided, since the lowest states are too close to rank with confidence. DFT often gives a metal weak moments that the real one lacks, so this one's may not be real."]}, "run_times": {"relaxation_and_ground_state": ["The learned potential PET-OMat, first guess at the structure, which DFT may not use (8 atoms): 11 s on 4 vCPUs (Intel Xeon).", "r²SCAN single point, 9 runs: from 5 s (8 atoms, 80 k-points, spin-polarised) to 9.8 min (16 atoms, 180 k-points, spin-polarised, light settings) on 4 vCPUs, summing to 13 min.", "r²SCAN single point (16 atoms, 144 k-points, spin-polarised, light settings): 12 s on 16 vCPUs (AMD EPYC).", "r²SCAN relaxation (8 atoms, 320 k-points, spin-polarised, 5 steps): 29 s on 4 vCPUs (Intel Xeon 6975P-C).", "r²SCAN single point with band energies (8 atoms, 864 k-points, bands at 323 k-points, spin-polarised): 23 s on 16 vCPUs (AMD EPYC).", "Together these used 65 vCPU-minutes."]}}